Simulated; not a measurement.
{"formula": "CaZn(AsO4)(OH)", "space_group": "P2_12_12_1", "property": "Bader charges", "method": {"name": "r²SCAN, with Bader's analysis of the density", "program": "our DFT code", "known_error": "In our tests on over 100 crystals, our DFT code's and VASP's mean charges of an element differed by 0.01 e in the median, and by about 0.3 e at most, in perchlorates, where our DFT code's match a calculation with all the electrons."}, "notes": ["A Bader charge is not an oxidation state: in a salt it's usually smaller, and in an alloy it also counts how the atoms share the space.", "Our own script averages the atoms' charges, and gives any maximum of the density on a bond between two like atoms of a non-metal or metalloid to those atoms.", "The remaining notes are on the crystal's structure and ground state.", "The gap in r²SCAN is typically 20 to 30% too narrow, by our tests."], "structure": {"cell": {"a": 5.921, "b": 7.495, "c": 9.03}, "sites": [["Ca", "4a", 0.0239, 0.1308, 0.1718], ["Zn", "4a", 0.2423, 0.2643, 0.5062], ["H", "4a", 0.0215, -0.0061, 0.4796], ["As", "4a", 0.0172, 0.6239, 0.6766], ["O", "4a", 0.0082, 0.1078, 0.4271], ["O", "4a", 0.0108, 0.948, 0.9425], ["O", "4a", 0.0915, 0.7929, 0.5622], ["O", "4a", 0.2309, 0.1519, 0.7324], ["O", "4a", 0.2433, 0.6035, 0.791]], "relaxed_in": "r²SCAN", "starting_structure": "a measured one from the Crystallography Open Database"}, "values": {"mean_charges_e": {"Ca": 1.66, "Zn": 1.4, "H": 0.63, "As": 2.79, "O": -1.3}, "mean_basin_volumes_Å3": {"Ca": 12.0, "Zn": 8.7, "H": 1.5, "As": 7.7, "O": 14.1}}, "ground_state": {"method": "r²SCAN", "program": "our DFT code", "energy_above_hull_meV_per_atom": 0, "magnetic_order": "none"}, "run_times": {"this_property": ["Our DFT code, r²SCAN single point with Bader charges (36 atoms, 96 k-points): 30 s on 16 vCPUs (AMD EPYC)."]}}